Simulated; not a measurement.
{"subject": "Diffusion of one Ga adatom on Ta(100)", "series": ["Adatoms on Ta(100), in which the adatom changes", "Ga adatoms on metals' bcc (100) faces, in which the substrate's metal changes"], "substrate": "The cell has Ta₉₆ and one adatom, in 13.18 × 13.18 Å at 90°, and is 23.7 Å high. It was cut from the bcc crystal (a = 3.294 Å in r²SCAN+rVV10), and its lowest 32 atoms are held. The clean slab was relaxed in each semilocal method, also from one random shake, which found nothing lower by over 0.02 eV. No other reconstruction was tried, whatever the real face does.", "method": {"r²SCAN+rVV10": "Plane-wave PAW in the DFT code, with a cutoff of 450 eV (the middle of a smooth one), 3 × 3 k-points centred on Γ, Gaussian smearing of 0.15 eV extrapolated to zero, and a dipole correction. Sites and saddles were run without spin, unless a test of each found a lower magnetic state. Each site and saddle is converged to 0.03 eV/Å on DFT's own forces, and each saddle's DFT curvature along its path is negative or nearly zero, unless a doubt says otherwise. Forces had an SCF tolerance of 1e-6 eV an atom, which is looser than the default. Each energy had the default, and the program's search for lower electronic states.", "PBEsol": "Converged in the same way at its own lattice constant (-0.4%), with a cutoff of 420 eV. Its points began at r²SCAN+rVV10's, and it had no search of its own for other sites or paths.", "RPBE": "Converged in the same way at its own lattice constant (+1.4%), with a cutoff of 420 eV. Its points began at r²SCAN+rVV10's, and it had no search of its own for other sites or paths.", "search": "The learned potential PET-MAD-S v1.6.0, corrected to this case's 17 r²SCAN+rVV10 points, proposed the structures. From 5 unlike places it found 1 site and traced 1 path between sites, and 2 exchanges with one surface atom, of which DFT followed the lowest if it came within about 0.6 eV of the hops. Every energy here is DFT's, but which sites a saddle joins, and the stability of each point in other directions, rest on that corrected potential.", "left_out": "The energies have no zero-point or thermal part, and no spin–orbit coupling. The cell is neutral, and the surface has no defects but those named."}, "known_errors": ["Against 87 measured barriers on flat faces, mostly of metals, r²SCAN+rVV10's median error is 26% (0.08 eV), more often too high than too low, which misses our mark of 20%. Between cases that share an adatom or a substrate and differ by over 0.1 eV, it has the right order in 169 of 186 pairs, with a mean error of 47% of the mean difference. The measurements have errors too, and those of different laboratories sometimes differ severalfold. On the 67 that all three have, the median errors are 25% in r²SCAN+rVV10, 26% in PBEsol and 19% in RPBE.", "Against 26 measured adsorption energies of metal atoms, nearly all on metals, r²SCAN+rVV10's median error is 26% (0.53 eV; always guessing the measured median gives 15%), and it binds too strongly in 21. That misses our mark of 10%.", "A harder search from other starts, begun on another potential, was made for 24 random cases of this sort. It changed none of 31 barriers by over 0.03 eV, and 2 more had a value in only one of the searches. Rearranged structures are only met by chance, and it met one over 0.1 eV below the usual search's lowest in 1 of those cases. In one its lowest site was 1.6 eV (20%) higher.", "In 15 random cases on flat metals, two more layers with a finer k-mesh and more vacuum changed barriers by a mean of 0.01 eV (2% of their mean size) and at most 0.03 eV, and adsorption energies by a mean of 0.04 eV (1% or less of their mean size) and at most 0.14 eV. In 1 case the larger cell gave no barrier. In one more the two cells' lowest sites were unlike structures, 2.8 eV apart.", "In 11 random cases on flat metals, a wider cell changed barriers by a mean of 0.01 eV (3% of their mean size) and at most 0.07 eV, and adsorption energies by a mean of 0.04 eV (1% of their mean size) and at most 0.11 eV. In one more the two cells' lowest sites were unlike structures, 1.1 eV apart."], "meanings": "An adsorption energy is from the clean slab and the free atom, and is negative where the atom binds. A barrier for hopping is the highest saddle on the lowest route that was found from the adatom's lowest site to a copy of it, less that site's energy. A structure counts as rearranged, and not as a site, if an atom of the slab has left its place, or if the adatom lies over 2 Å below where it would touch the slab from above (by covalent radii). In an exchange the adatom takes a surface atom's place, and that atom becomes the adatom. Its barrier also counts from the lowest site.", "energies_eV": {"barrier for hopping, in the easiest direction": {"r²SCAN+rVV10": 1.376, "PBEsol": 1.279, "RPBE": 1.093}, "barrier for exchange with a surface atom": {"r²SCAN+rVV10": 1.933, "PBEsol": 1.808, "RPBE": 1.721}, "adsorption energy": {"r²SCAN+rVV10": -4.298, "PBEsol": -4.223, "RPBE": -3.342}, "energy after an exchange, from the adatom's lowest site": {"r²SCAN+rVV10": 1.509}}, "agreement_between_methods": ["The barrier for hopping spans 0.283 eV among these 3 methods, or 23% of their mean size.", "The adsorption energy spans 0.956 eV among these 3 methods, or 24% of their mean size.", "Of the easiest hop and exchange, the easiest hop is lower in r²SCAN+rVV10, PBEsol and RPBE.", "They agree on the sign of each energy that more than one of them gives."], "rates_per_second": {"about": "At 25, 100, 250 and 400 °C, for crossing one copy of that saddle from the site that its barrier counts from, by transition-state theory with no tunnelling or recrossing. Every method takes r²SCAN+rVV10's prefactors, which treat the adatom alone, on a held slab, as a quantum harmonic oscillator. The prefactors haven't been checked against measurements, and an error of 0.1 eV in a barrier changes a rate 49-fold at 25 °C and 5.6-fold at 400 °C.", "hopping, in the easiest direction": {"prefactor": "5.0e12, 4.9e12, 4.9e12, 4.9e12 (from vibrations of 4.6, 4.6 and 5.0 THz at the site, and 4.4 and 5.0 THz across the saddle)", "r²SCAN+rVV10": "2.7e-11, 1.3e-6, 2.7e-1, 2.4e2", "PBEsol": "1.2e-9, 2.6e-5, 2.3e0, 1.3e3", "RPBE": "1.7e-6, 8.5e-3, 1.4e2, 3.2e4", "fastest_over_slowest": "6.1e4, 6.6e3, 5.3e2, 1.3e2"}, "exchange with a surface atom": {"prefactor": "5.0e12, 4.9e12, 4.9e12, 4.9e12 (assumed to be that for hopping in the easiest direction, so these rates may be tenfold off or more)", "r²SCAN+rVV10": "1.1e-20, 3.8e-14, 1.2e-6, 1.6e-2", "PBEsol": "1.4e-18, 1.9e-12, 1.9e-5, 1.4e-1", "RPBE": "4.0e-17, 2.8e-11, 1.3e-4, 6.3e-1", "fastest_over_slowest": "3.8e3, 7.3e2, 1.1e2, 39"}}, "routes_in_r²SCAN+rVV10": {"barrier for hopping, in the easiest direction": "Routes of this height span the whole plane. On the corrected potential one of them has 1 move, of 3.3 Å, and advances by (3.3, 0.0) Å.", "barrier for exchange with a surface atom": "On the corrected potential the Ta atom that is pushed out ends 4.4 Å from where the adatom was."}, "sites_and_saddles_in_r²SCAN+rVV10": {"lowest site": {"place": "a fourfold hollow", "nearest_neighbours_A": "4 Ta at 2.69, 1 Ta at 2.86", "height_over_the_clean_slab's_outermost_atom_A": 1.4, "most_displaced_atom_of_the_slab": "Ta, by 0.09 Å", "adatom's_Bader_charge_e": -0.81, "adatom's_Hirshfeld_moment_muB": 0.0, "change_in_the_work_function_eV": 0.15, "atoms_around_the_adatom_A": "Ga 0.00 0.00 0.00; Ta 1.66 1.66 -1.32; Ta -1.66 1.66 -1.32; Ta 1.66 -1.66 -1.32; Ta -1.66 -1.66 -1.32; Ta 0.00 0.00 -2.86"}, "saddle of the hop": {"energy_over_the_lowest_site_eV": 1.376, "place": "a bridge", "nearest_neighbours_A": "2 Ta at 2.59", "height_over_the_clean_slab's_outermost_atom_A": 1.79, "most_displaced_atom_of_the_slab": "Ta, by 0.29 Å", "adatom's_Bader_charge_e": -0.34, "adatom's_Hirshfeld_moment_muB": 0.0, "change_in_the_work_function_eV": 0.06, "adatom's_rough_share_of_the_motion_along_the_path": 0.97, "atoms_around_the_adatom_A": "Ga 0.00 0.00 0.00; Ta 1.93 0.00 -1.73; Ta -1.93 0.00 -1.73; Ta 0.00 -1.59 -3.16; Ta 0.00 1.59 -3.16; Ta 1.69 -3.24 -1.78; Ta -1.69 -3.24 -1.78; Ta -1.69 3.24 -1.78; Ta 1.69 3.24 -1.78"}, "saddle of the exchange": {"energy_over_the_lowest_site_eV": 1.933, "nearest_neighbours_A": "1 Ta at 2.59, 1 Ta at 2.63, 2 Ta at 2.78", "height_over_the_clean_slab's_outermost_atom_A": 0.81, "most_displaced_atom_of_the_slab": "Ta, by 1.67 Å, with its neighbours 1 Ta at 2.63, 1 Ga at 2.63, 2 Ta at 2.68, 1 Ta at 3.09 Å", "adatom's_Bader_charge_e": -0.68, "adatom's_Hirshfeld_moment_muB": 0.0, "change_in_the_work_function_eV": 0.06, "adatom's_rough_share_of_the_motion_along_the_path": 0.45, "atoms_around_the_adatom_A": "Ga 0.00 0.00 0.00; Ta 0.86 0.86 -2.29; Ta -1.86 -1.86 0.04; Ta -0.83 2.55 -0.76; Ta 2.55 -0.83 -0.76; Ta 0.68 -2.40 -2.08; Ta -2.40 0.68 -2.08; Ta 2.43 2.43 -0.83; Ta -0.83 -0.83 -3.92"}, "end of the exchange": {"energy_over_the_lowest_site_eV": 1.509, "nearest_neighbours_A": "1 Ta at 2.59, 1 Ta at 2.63, 2 Ta at 2.76, 1 Ta at 3.07, 2 Ta at 3.08", "height_over_the_clean_slab's_outermost_atom_A": 0.09, "most_displaced_atom_of_the_slab": "Ta, by 2.37 Å, with its neighbours 1 Ga at 2.63, 2 Ta at 2.66, 1 Ta at 2.72, 1 Ta at 2.80 Å", "place": "in the place of the atom that it pushed out", "adatom's_Bader_charge_e": -0.63, "adatom's_Hirshfeld_moment_muB": 0.0, "change_in_the_work_function_eV": -0.1, "atoms_around_the_adatom_A": "Ga 0.00 0.00 0.00; Ta 1.46 1.46 -1.57; Ta -1.67 -1.67 1.15; Ta -1.89 1.38 -1.47; Ta 1.38 -1.89 -1.47; Ta -1.87 -1.87 -1.56; Ta -0.22 3.07 -0.09; Ta 3.07 -0.22 -0.09; Ta -0.22 -0.22 -3.17; Ta -3.71 -0.37 0.05; Ta -0.37 -3.71 0.05"}}, "clean_surface": {"work_function_eV": {"r²SCAN+rVV10": 3.9, "PBEsol": 3.87, "RPBE": 3.62}, "top_layer's_d_band_centre_from_the_Fermi_level_eV": {"r²SCAN+rVV10": {"Ta": 0.92}}}, "free_atom": {"moment_muB": {"r²SCAN+rVV10": 1.0, "PBEsol": 1.0, "RPBE": 1.0}}, "run_times": ["r²SCAN+rVV10 relaxation of a bulk metal in the DFT code (1 atoms): 12 s on 8 vCPUs (AMD EPYC).", "r²SCAN+rVV10 relaxation of a clean slab (96 atoms): 1,426 s on 16 vCPUs (AMD EPYC).", "search for sites and paths on the learned potential PET-MAD-S v1.6.0 (97 atoms): 142 s on 8 vCPUs (AMD EPYC).", "r²SCAN+rVV10 single points that steer the search in the DFT code, 2 runs (97 atoms): 15 to 29 s each on one H100.", "search for sites and paths on the learned potential PET-MAD-S v1.6.0, corrected to the DFT points so far, 2 runs (97 atoms): 152 to 308 s each on 8 vCPUs (AMD EPYC, Intel Xeon).", "r²SCAN+rVV10 points that settle a minimum, and its search for lower states, in the DFT code, 2 runs (97 atoms): 90 to 101 s each on one H100.", "r²SCAN+rVV10 points that settle a saddle, and its search for lower states, in the DFT code, 2 runs (97 atoms): 115 to 149 s each on one H100.", "r²SCAN+rVV10 single point of a clean slab, with the search for lower states, in the DFT code (96 atoms): 3,203 s on 16 vCPUs (AMD EPYC).", "r²SCAN+rVV10 states of a free atom in the DFT code (1 atoms): 423 s on 8 vCPUs (Intel Xeon).", "r²SCAN+rVV10 single points for the adatom's vibrations in the DFT code, 2 runs (97 atoms): 40 to 53 s each on one H100.", "PBEsol relaxation of a bulk metal in the DFT code (1 atoms): 8 s on 8 vCPUs (AMD EPYC).", "PBEsol relaxation of a clean slab, 2 runs (96 atoms): 50 to 502 s each on 16 vCPUs (AMD EPYC).", "PBEsol single point of a clean slab, with the search for lower states, in the DFT code (96 atoms): 601 s on 16 vCPUs (AMD EPYC).", "PBEsol states of a free atom in the DFT code (1 atoms): 41 s on 8 vCPUs (AMD EPYC).", "PBEsol points that settle a minimum, and its search for lower states, in the DFT code (97 atoms): 44 s on one H100.", "PBEsol points that settle a saddle, and its search for lower states, in the DFT code, 2 runs (97 atoms): 52 to 59 s each on one H100.", "RPBE relaxation of a bulk metal in the DFT code (1 atoms): 9 s on 8 vCPUs (AMD EPYC).", "RPBE relaxation of a clean slab, 2 runs (96 atoms): 108 to 612 s each on 16 vCPUs (AMD EPYC, Intel Xeon).", "RPBE single point of a clean slab, with the search for lower states, in the DFT code (96 atoms): 774 s on 16 vCPUs (Intel Xeon).", "RPBE states of a free atom in the DFT code (1 atoms): 42 s on 8 vCPUs (AMD EPYC).", "RPBE points that settle a minimum, and its search for lower states, in the DFT code (97 atoms): 70 s on one H100.", "RPBE points that settle a saddle, and its search for lower states, in the DFT code, 2 runs (97 atoms): 58 to 64 s each on one H100."]}